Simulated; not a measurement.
{"property": "XPS core-level shifts at a defect", "host": "fluorite CaF₂", "formula": "CaF2", "space_group": "Fm-3m", "defect": "a vacancy of Ca", "symbol": "v_Ca(-2)", "charge": -2, "series": ["Core-level shifts of the host's atoms around native defects in fluorite CaF₂"], "method": "Every value is calculated by DFT, and not measured, in the plane-wave PAW program VASP 6.6.1. The cell has 120 sites, on a lattice from r²SCAN in our DFT code, with one mean-value k-point, a cutoff of 410 eV and the PAW files Ca_sv and F. The start is the lowest state of this charge in an earlier search of many sites, shapes and spins, in r²SCAN and HSE06. Its relaxation is in the meta-GGA r²SCAN, as a closed shell. That state's bonds, charges and core levels are used to choose at most three atoms, within 5.5 Å of the defect. On that structure, r²SCAN, the screened hybrid HSE06 and the GGA PBEsol give each one's binding energy as the difference of two total energies (ΔSCF), without and with a whole core hole. Its electron leaves the cell, the valence electrons relax, and the atoms and the other core electrons are held. The hole has no spin, and there is no spin–orbit coupling. Such an energy holds a constant of the PAW file, so only its shift is given, from a reference in the same supercell. Our own code aligns each cell with the perfect one by its far atoms' core levels, and takes out the potential of a charged defect's images, as Kumagai and Oba's point charges (Phys. Rev. B 89, 195205) in the crystal's calculated static permittivity. Bader charges are from critic2, with the smooth valence density summed in the whole density's basins, so they can differ from all-electron ones. The warm-ups start from neutral atoms' density, which in a charged cell draws a harmless warning from VASP's mixer (BRMIX).", "definitions": "A positive shift is to a higher binding energy. It's that between two peaks of one sample, with one Fermi level, in the limit of few defects. A defect that moves the Fermi level also moves all the peaks together, which isn't counted. A charged defect's own potential is counted, with no screening by free carriers or by a nearby defect of the other sign. The initial-state part is from the Kohn–Sham core level in the ground state, and the screening part is the rest, which is negative where the electrons screen the hole better than at the reference. The final state is the one that an SCF with a closed shell reached, and there are no satellites, widths or intensities. Few atoms lie beside a dilute defect, so a shift doesn't show that its peak could be seen. A small v is a vacancy.", "lab_check": "This method missed its lab check, whose mark was a mean miss of 25%. On 36 shifts of a host's atom with one or two known bonds changed, r²SCAN's mean miss was 0.63 eV, or 56% of the measured shifts' mean size (59% in HSE06 and 52% in PBEsol). Of the 34 that were measured at 0.3 eV or more, it gave 33 the right sign and 1 almost no shift, but it gave the smaller shift of Si–H in silicon the wrong sign. All are lines of O, C, Si, Ge or As, so no metal's line was checked, and none was measured at a lone defect in a bulk crystal. They are of the same bond at a surface, at an interface or in a film, where its strain, screening and charge differ. Our shift was too large in 13 of the 14 where our defect was charged (mostly O–H), and too small in 15 of the 22 where it was neutral. On 6 shifts between two forms of a guest, mostly in heavily doped or implanted samples, r²SCAN's mean miss was 2.55 eV (89%), with every sign right. Most of that miss is from two shifts in SiO₂ between forms of opposite charge, which it made about 2.5 times too large.", "known_error": "In our tests in r²SCAN, a cell about twice as large moved 35 shifts at 16 charged defects by a mean 0.02 eV (1.5% of their mean size) and at most 0.08, and 12 shifts at 6 neutral ones by a mean 0.04 eV (6%) and at most 0.15, at a deep defect in silicon. A cutoff of 600 eV with harder PAW files for the light elements moved 20 shifts by a mean 0.01 eV (0.7%). Like atoms' core levels in the perfect cells differ by up to 0.04 eV, and mostly by under 0.01, so a shift of under 0.1 eV means little. Searching 61 defects again, with three times the random moves, found a lower state at 7 of their 183 stable charges (4%).", "lines": [{"line": "F 1s", "atom": "F2", "which": "the F whose bonds the defect changes most, or one of several such, which is on or near a site of its own, 2.6 Å from the nearest part of the defect", "neighbours_in_r²SCAN": "3 Ca at 2.25 Å", "Bader_charge_in_r²SCAN_e": -0.83, "against": "the line of F in the perfect crystal", "shift_eV": {"r²SCAN": -1.63, "HSE06": -1.65, "PBEsol": -1.56}, "agreement_between_methods": "The three methods agree on the sign. They span 0.09 eV, or 6% of their mean size.", "parts_in_r²SCAN_eV": {"initial_state": -1.67, "screening": 0.04}, "alignment_and_images_included_in_r²SCAN_eV": -1.04, "reference_sites_in_r²SCAN": [{"neighbours": "4 Ca at 2.35 Å", "Bader_charge_e": -0.85}]}, {"line": "Ca 2p", "atom": "Ca12", "which": "of the Ca at and around the defect, the one with the largest initial-state shift, which is on or near a site of its own, 3.8 Å from the nearest part of the defect", "neighbours_in_r²SCAN": "8 F at 2.25 to 2.40 Å", "Bader_charge_in_r²SCAN_e": 1.69, "against": "the line of Ca in the perfect crystal", "shift_eV": {"r²SCAN": -1.08, "HSE06": -1.09, "PBEsol": -1.06}, "agreement_between_methods": "The three methods agree on the sign. They span 0.03 eV, or 3% of their mean size.", "parts_in_r²SCAN_eV": {"initial_state": -1.07, "screening": -0.01}, "alignment_and_images_included_in_r²SCAN_eV": -1.0, "reference_sites_in_r²SCAN": [{"neighbours": "8 F at 2.35 Å", "Bader_charge_e": 1.69}]}], "structure_in_r²SCAN": {"shape": "An 8-fold site of Ca is empty.", "largest_force_eV_per_Å": 0.01, "triplet_above_the_closed_shell_at_this_structure_and_k_point_eV": 8.11, "nearest_and_most_shifted_atoms": {"columns": "atom, x, y and z (Å from the defect's middle), Bader charge (e), and initial-state shift (eV; Ca 2p and F 1s) from its own site in the perfect crystal, or for one of the defect's own atoms from its reference", "rows": ["F1 1.493 1.490 1.489 -0.83 -1.67", "F2 -1.493 -1.490 -1.490 -0.83 -1.67", "F3 -1.498 -1.488 1.502 -0.83 -1.66", "F4 -1.498 1.503 -1.488 -0.83 -1.66", "F5 1.500 -1.502 1.488 -0.83 -1.66", "F6 1.500 1.488 -1.503 -0.83 -1.66", "F7 -1.504 1.499 1.498 -0.83 -1.65", "F8 1.505 -1.499 -1.498 -0.83 -1.65", "Ca9 -2.684 0.003 -2.672 +1.69 -1.07", "Ca10 2.685 2.672 -0.003 +1.69 -1.07", "Ca11 2.685 -0.003 2.672 +1.69 -1.07", "Ca12 -2.685 -2.673 0.003 +1.69 -1.07", "Ca13 -0.008 2.680 2.679 +1.69 -1.06", "Ca14 0.008 -2.679 -2.679 +1.69 -1.06", "Ca15 0.000 -2.681 2.681 +1.69 -1.05", "Ca16 0.000 2.681 -2.681 +1.69 -1.05"]}, "primitive_cell_Å": ["2.7193 -2.7193 0.0000", "-2.7193 0.0000 -2.7193", "2.7193 2.7193 0.0000"], "supercell_matrix": [[-4, -3, -1], [-2, 2, 1], [-2, -3, -4]], "nearest_image_Å": 12.8}, "run_times": ["r²SCAN relaxation in VASP, with core levels and a triplet's single point (119 atoms): 433 s on 16 vCPUs (AMD EPYC).", "r²SCAN relaxation of the perfect cell in VASP, with core levels (120 atoms): 213 s on 16 vCPUs (AMD EPYC).", "r²SCAN single point in VASP, and its Bader charges in critic2, 2 runs (119 to 120 atoms): 153 to 225 s each on 16 vCPUs (AMD EPYC, Intel Xeon).", "r²SCAN single points without a core hole and with each, in VASP, from a semilocal warm-up, 3 runs (119 to 120 atoms): 444 to 632 s each on 16 vCPUs (AMD EPYC, Intel Xeon).", "HSE06 single point without a core hole, in VASP, from a semilocal warm-up, 2 runs (119 to 120 atoms): 892 to 981 s each on 16 vCPUs (AMD EPYC).", "HSE06 single point with a core hole, in VASP, from a semilocal warm-up, 4 runs (119 to 120 atoms): 499 to 835 s each on 16 vCPUs (AMD EPYC, Intel Xeon).", "PBEsol single points without a core hole and with each, in VASP, from a semilocal warm-up, 3 runs (119 to 120 atoms): 162 to 233 s each on 16 vCPUs (AMD EPYC, Intel Xeon).", "PBEsol single point without a core hole, in VASP, from a semilocal warm-up (120 atoms): 163 s on 16 vCPUs (AMD EPYC)."]}